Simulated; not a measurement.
{"formula": "NaPbAcCl6", "space_group": "P4_2nm", "property": "electric field gradients and quadrupole couplings", "method": {"name": "r²SCAN+rVV10", "program": "dft", "known_error": "In our tests on 74 crystals, 83 quadrupole couplings of various elements lay typically 10% from the measured ones, and within 25% four times in five, though small ones can be far off."}, "notes": ["The gradients are for atoms at rest. Vzz is the tensor's principal value of largest size. A coupling is the size of eQVzz/h, for the isotope's tabulated quadrupole moment Q (Stone, IAEA, INDC(NDS)-0833, 2021). A site's number counts its element's sites in the structure's order.", "Spin–orbit coupling is left out, which can move the gradients at and beside Pb. In our tests it moved some heavy elements' by next to nothing, and Bi's in Bi₂Se₃ by over half.", "We haven't compared a gradient at Pb and Ac with measurement, so the known error doesn't cover it.", "The remaining notes are on the crystal's structure and ground state.", "Without spin–orbit coupling, the gap in r²SCAN+rVV10 of a halide of Tl or Pb is typically about 10% too narrow.", "With spin–orbit coupling a gap in r²SCAN+rVV10 is usually too narrow, so it needn't be nearer the real one than the gap without."], "caution": "Some of these results are doubtful; see the notes after them.", "structure": {"cell": {"a": 6.617, "c": 13.128}, "sites": [["Na", "2a", 0, 0, 0], ["Pb", "2a", 0, 0, 0.3343], ["Ac", "2a", 0, 0, 0.6668], ["Cl", "4c", 0.1939, 0.1939, 0.8381], ["Cl", "4c", 0.1926, 0.1926, 0.1619], ["Cl", "4c", 0.2021, 0.2021, 0.5006]], "relaxed_in": "r²SCAN+rVV10", "starting_structure": "a calculated one from the Alexandria database"}, "values": {"sites": {"Na": {"Vzz_1e21_V_per_m2": 0.147, "asymmetry": 0.98, "isotope": "23Na", "quadrupole_coupling_size_MHz": 0.371, "highest_NQR_line_MHz": 0.213}, "Pb": {"Vzz_1e21_V_per_m2": 5.7, "asymmetry": 0.51}, "Ac": {"Vzz_1e21_V_per_m2": 15.0, "asymmetry": 0.71}, "Cl1": {"Vzz_1e21_V_per_m2": 4.84, "asymmetry": 0.77, "Vzz_axis": "towards a neighbouring Pb", "isotope": "35Cl", "quadrupole_coupling_size_MHz": 9.56, "highest_NQR_line_MHz": 5.23}, "Cl2": {"Vzz_1e21_V_per_m2": 4.32, "asymmetry": 0.88, "Vzz_axis": "towards a neighbouring Pb", "isotope": "35Cl", "quadrupole_coupling_size_MHz": 8.54, "highest_NQR_line_MHz": 4.79}, "Cl3": {"Vzz_1e21_V_per_m2": -5.06, "asymmetry": 0.8, "Vzz_axis": "at right angles to c", "isotope": "35Cl", "quadrupole_coupling_size_MHz": 9.99, "highest_NQR_line_MHz": 5.5}}}, "ground_state": {"method": "r²SCAN+rVV10", "program": "dft", "energy_above_hull_meV_per_atom": 109, "magnetic_order": "none"}, "notes_on_the_results": {"notes": ["By Löwdin's projections, Cl1's p orbital along the axis of Vzz holds 1.75 electrons, and the two across it 1.87 each on average; Cl2's p orbital along the axis of Vzz holds 1.76 electrons, and the two across it 1.87 each on average; Cl3's p orbital along the axis of Vzz holds 1.89 electrons, and the two across it 1.80 each on average. These counts move charge from anions to cations, so they compare only between sites with like neighbours, and to about 0.03 electron. In our tests an imbalance of under 0.2 electron followed the gradient poorly.", "Where the asymmetry is near 1, Vzz's sign and axis say little."]}, "run_times": {"this_property": ["r²SCAN+rVV10 single point with electric field gradients (18 atoms, 64 k-points): 2.0 min on 4 vCPUs (Intel Xeon).", "r²SCAN+rVV10 single point (18 atoms, 64 k-points): 1.7 min on 4 vCPUs (Intel Xeon).", "Together these used 15 vCPU-minutes."]}}